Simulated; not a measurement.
{"formula": "AgGeSbO5", "space_group": "C2/c", "property": "large polarons", "method": {"name": "r²SCAN, by Fröhlich's model and Feynman's solution of it, from the band masses, the Born charges and the vibrations at Γ", "program": "dft", "known_error": "In our tests on six simple semiconductors and halides, the electrons' coupling lay within 20% of the value that follows from measurements in five (listed by Devreese, arXiv:cond-mat/0004497) and was half of it in CuCl (whose measured phonon we took from memory), and holes, edges of d or f bands and compounds of Pb, Bi or Po weren't tested."}, "notes": ["Spin–orbit coupling is left out. Where an edge is made of the levels of Sb, other than s levels, it can change that carrier's mass severalfold, and the other values change with the mass.", "Masses are in electron masses, at the polar phonons' energy from each band edge, and α is the Fröhlich coupling. The model leaves out short-range forces, which can trap a carrier whatever its α.", "Here k is in the reciprocal vectors of the cell that is given.", "The remaining notes are on the crystal's structure and ground state.", "r²SCAN puts Cu's and Ag's filled d levels too high, so such a compound's gap is typically 0.8 to 1.5 eV too narrow, and can close."], "caution": "Some of these results are doubtful; see the notes after them.", "structure": {"cell": {"a": 6.84, "b": 8.999, "c": 7.301, "beta": 115.1}, "sites": [["Ag", "4e", 0, 0.3361, 0.25], ["Ge", "4e", 0, 0.6876, 0.25], ["Sb", "4a", 0, 0, 0], ["O", "4e", 0, 0.0754, 0.25], ["O", "8f", 0.1061, 0.2003, 0.6164], ["O", "8f", 0.1964, 0.4319, 0.9195]], "relaxed_in": "r²SCAN", "starting_structure": "a calculated one from the Alexandria database"}, "values": {"electron_frohlich_coupling": 1.49, "electron_polaron_binding_meV": 81, "electron_polaron_mass_m_e": 0.41, "hole_frohlich_coupling": 5.82, "hole_polaron_binding_meV": null, "hole_polaron_mass_m_e": null, "mean_longitudinal_polar_phonon_meV": 54}, "ground_state": {"method": "r²SCAN", "program": "dft", "energy_above_hull_meV_per_atom": 17, "magnetic_order": "none"}, "notes_on_the_results": {"notes": ["ε∞ is 3.96 and ε₀ is 10.3, and 1/ε∞ − 1/ε₀, as a mean over directions, is 0.155. The longitudinal polar modes that screen most lie between 29 and 105 meV. One mean stands for them only roughly.", "Electrons, at Γ: the conductivity mass is 0.31, and α uses ⟨√m⟩² = 0.31. Summed over the polar modes, α is 1.49, and with a mean phonon of 53 meV the length √(ħ/2mω) is 15.1 Å. The polaron is bound by 81.3 meV, and its mass is 0.41.", "Holes, at the zone-boundary point k = (0, 1, 0): the conductivity mass is 4.3, and α uses ⟨√m⟩² = 4.6. Summed over the polar modes, α is 5.82, and with a mean phonon of 52 meV the length √(ħ/2mω) is 4.0 Å. The polaron is bound by 339 meV, and its mass is 30. By direction and band, the masses run from about 3.0 to 9.2 or more, so one mass stands for them only roughly. The polaron's binding and mass count as no value, since so strongly coupled a carrier may well trap itself and hop, which a large polaron's model doesn't describe. Another valley at a point near k = (0.08, 0, −0.22), 0.06 eV further from the gap, is left out.", "With so narrow a calculated gap, ε∞ and a light band's mass can be far off, and the polarons' values with them."]}, "run_times": {"this_property": ["r²SCAN DFPT Γ-point phonons, permittivity and Born charges with their ground state (16 atoms, 120 k-points, further k-points of its own for the field's response): 1.9 min on 16 vCPUs (AMD EPYC).", "r²SCAN single point with band energies, 2 runs (16 atoms, 120 k-points, bands at 105 k-points): 17 to 20 s each on 16 vCPUs (Intel Xeon).", "r²SCAN single point with band energies, 3 runs (16 atoms, 120 k-points, bands at 11 k-points): 24 to 29 s each on 4 vCPUs (Intel Xeon), summing to 78 s.", "Together these used 45 vCPU-minutes."]}}